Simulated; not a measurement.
{"formula": "CaCr2O4", "space_group": "Pnma", "property": "surface energy and band edges", "of": {"face": "(0 0 1)", "termination": "O, with CaO at 0.58 Å beneath it as cut"}, "method": {"name": "r²SCAN+U (U = 1 eV on Cr) on a slab, with HSE06 for the band edges that are marked so", "program": "dft", "known_error": "Magnets with a gap are untested, and on ten faces of other crystals ionisation energies were on average 0.8 eV too low in r²SCAN and 0.4 eV off in HSE06, and up to 1.7 and 1.1 too low. No slab in those tests had a U."}, "notes": ["The slab was started in the crystal's magnetic order, and no other was tried at the face.", "The band edges are the crystal's own, and leave out the face's states in the gap.", "The moments are sizes, for each element's outermost atoms, however deep those lie. Each is within a sphere whose radius is about 0.4 of its atom's shortest bond, so a change in that bond at the face changes the value by that alone.", "The cut breaks 22.2 Ca–O (2.44 to 2.50 Å) and 7.4 Cr–O (2.00 Å) bonds per nm², for the two new faces together.", "With a U, the d or f electrons at a face may have several states, and no other was sought.", "The slab is bare and stoichiometric. A learned potential (PET-OMat) chose its cut and starting positions, from which r²SCAN+U relaxed it, with its middle held. A reconstruction may have been missed.", "The remaining notes are on the crystal's structure and ground state.", "In our tests on oxides, the gap in r²SCAN with a U missed measured ones by 0.5 eV on average, and was about as often too wide as too narrow.", "r²SCAN+U can choose the wrong magnetic order, or give one to a crystal that really has none."], "structure": {"cell": {"a": 9.091, "b": 2.967, "c": 10.64}, "sites": [["Ca", "4c", 0.2404, 0.25, 0.1594], ["Cr", "4c", 0.0596, 0.25, 0.3871], ["Cr", "4c", 0.0836, 0.25, 0.8991], ["O", "4c", 0.0827, 0.25, 0.573], ["O", "4c", 0.2977, 0.25, 0.839], ["O", "4c", 0.3833, 0.25, 0.525], ["O", "4c", 0.4726, 0.25, 0.2852]], "relaxed_in": "r²SCAN+U (U = 1 eV on Cr)", "starting_structure": "a measured one from the Crystallography Open Database", "slab": {"atoms": 112, "thickness_A": 21.3, "surface_cell": {"a": 5.93, "b": 9.09, "gamma": 90.1}}}, "values": {"surface_energy_J_per_m2": 1.83, "ionisation_energy_eV": 5.5, "electron_affinity_eV": 2.32, "ionisation_energy_hse06_eV": 6.42, "electron_affinity_hse06_eV": 1.75, "gap_at_face_eV": 1.43, "filled_surface_states_above_valence_top_eV": 1.14, "empty_surface_states_below_conduction_bottom_eV": 0.61, "tensile_surface_stress_averaged_over_directions_N_per_m": -0.4, "outer_atoms_move_out_from_slab_middle_A": {"O": -0.13}, "moment_within_spheres_of_topmost_atoms_μB": {"Cr": 2.34}, "their_moment_within_spheres_in_the_crystal_μB": {"Cr": 2.42}}, "ground_state": {"method": "r²SCAN+U", "program": "dft", "energy_above_hull_meV_per_atom": 0, "magnetic_order": "antiferromagnetic"}, "run_times": {"this_property": ["The learned potential PET-OMat, first guess at the structure, which DFT may not use (56 atoms): 10 s on 4 vCPUs (Intel Xeon).", "The learned potential PET-OMat, screening and relaxations of candidate slabs, 5 runs: from 12 s (at most 96 atoms) to 7.9 min (at most 200 atoms, 5 faces) on 16 vCPUs, summing to 14 min.", "r²SCAN+U relaxation in a fixed cell, 6 runs (6 k-points, spin-polarised, cell with vacuum): from 39 s (56 atoms, 5 steps) to 5.7 min (168 atoms, 5 steps) on 16 vCPUs (AMD EPYC), summing to 18 min.", "r²SCAN+U single point, 12 runs (spin-polarised): from 16 s (56 atoms, 24 k-points) to 5.0 min (168 atoms, 8 k-points, cell with vacuum) on 16 vCPUs (AMD EPYC), summing to 21 min.", "r²SCAN+U single point with band energies, 5 runs (spin-polarised): from 15 s (56 atoms, 8 k-points, bands at 1 k-point) to 12 min (168 atoms, 8 k-points, bands at 18 k-points, cell with vacuum) on 16 vCPUs (AMD EPYC), summing to 29 min.", "HSE06 single point with band energies (56 atoms, 8 k-points, bands at 3 k-points, spin-polarised): 59 s on 32 vCPUs (AMD EPYC).", "HSE06 single point, 3 runs (spin-polarised, cell with vacuum): from 3.9 min (56 atoms, 6 k-points) to 16 min (112 atoms, 6 k-points) on 16 vCPUs (AMD EPYC), summing to 29 min.", "Together these used 30 vCPU-hours.", "These runs were for 3 cuts of its faces together."]}}